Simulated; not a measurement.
{"formula": "C12H13CuN3O8", "space_group": "P-1", "property": "refractive index and optical absorption", "method": {"name": "r²SCAN+rVV10 by independent particles, moved to HSE06's gap, without excitons, local fields, phonons or spin–orbit coupling", "program": "dft", "known_error": "We have no test on magnets, and in our tests on 54 other crystals with direct gaps over 1.2 eV, it missed the refractive index measured below the gap by 3% on average."}, "notes": ["In a magnet one shift for all transitions is crude, and those within an ion's own shell, which colour many such crystals, are missing. Local fields, which are strong in a molecule or a molecular ion, would lower the index most along its bonds, and can halve the birefringence, though they hardly changed a carbonate's.", "The onsets share the error of HSE06's gap. In our tests on nine magnetic oxides of copper, HSE06's gap was always wider than the measured one, by 1.4 eV on average.", "The remaining notes are on the crystal's structure and ground state.", "r²SCAN binds monovalent Cu in oxides too weakly against divalent Cu and the metal, by about 0.1 eV for each Cu atom in our test against measurement. So it makes Cu₂O unstable against CuO and Cu, though the real one is stable.", "Without a U, the gap in r²SCAN+rVV10 of a compound with moments on an open d shell can be several times too narrow.", "r²SCAN+rVV10 can choose the wrong magnetic order, or give one to a crystal that really has none."], "caution": "The crystal's structure or ground state is in some doubt; see the notes after the results.", "values": {"refractive_index_at_long_wavelengths": 1.73, "electronic_permittivity": 2.98, "refractive_index_at_589_nm": 1.76, "refractive_index_at_589_nm_by_polarisation": {"at 51° from b": 1.5, "at 38° from a": 1.86, "at 37° from c": 1.91}, "birefringence_at_long_wavelengths": 0.368, "birefringence_at_589_nm": 0.409, "abbe_number": 27, "onset_of_direct_absorption_at_1_per_μm_eV": 4.1, "onset_above_band_gap_eV": 0.45, "onset_of_direct_absorption_at_10_per_μm_eV": 4.6, "direct_absorption_at_589_nm_per_μm": 0, "efficiency_of_an_ideal_solar_cell_0.5_μm_thick_by_direct_absorption_percent": 0.1}, "structure": {"cell": {"a": 6.885, "b": 8.917, "c": 12.181, "alpha": 98.3, "beta": 105.7, "gamma": 103.42}, "sites": [["N", "2i", 0.0625, 0.2123, 0.0301], ["N", "2i", 0.2032, 0.1463, 0.599], ["N", "2i", 0.324, 0.0592, 0.6454], ["H", "2i", 0.0533, 0.5901, 0.1046], ["H", "2i", 0.0695, 0.0533, 0.2581], ["H", "2i", 0.1084, 0.523, 0.4198], ["H", "2i", 0.1371, 0.5293, 0.7698], ["H", "2i", 0.2067, 0.4453, 0.327], ["H", "2i", 0.2756, 0.8386, 0.8401], ["H", "2i", 0.3096, 0.7513, 0.7094], ["H", "2i", 0.3797, 0.6937, 0.1127], ["H", "2i", 0.4257, 0.1807, 0.0105], ["H", "2i", 0.4705, 0.0739, 0.6364], ["H", "2i", 0.4549, 0.7561, 0.4939], ["H", "2i", 0.5094, 0.9165, 0.8055], ["H", "2i", 0.5012, 0.3541, 0.4128], ["Cu", "2i", 0.2013, 0.2991, 0.4992], ["C", "2i", 0.0304, 0.1097, 0.6318], ["C", "2i", 0.0418, 0.9976, 0.7005], ["C", "2i", 0.0929, 0.3866, 0.893], ["C", "2i", 0.1242, 0.8054, 0.411], ["C", "2i", 0.1772, 0.2886, 0.959], ["C", "2i", 0.2001, 0.4535, 0.8228], ["C", "2i", 0.2345, 0.9687, 0.7087], ["C", "2i", 0.3393, 0.8635, 0.7698], ["C", "2i", 0.366, 0.2584, 0.9584], ["C", "2i", 0.3896, 0.4242, 0.82], ["C", "2i", 0.4729, 0.3282, 0.8891], ["C", "2i", 0.5021, 0.4917, 0.7406], ["O", "2i", 0.0667, 0.7035, 0.4694], ["O", "2i", 0.1135, 0.7726, 0.9787], ["O", "2i", 0.1279, 0.4232, 0.3854], ["O", "2i", 0.1464, 0.1359, 0.0944], ["O", "2i", 0.2966, 0.8303, 0.3926], ["O", "2i", 0.3023, 0.4837, 0.2304], ["O", "2i", 0.3897, 0.5171, 0.6472], ["O", "2i", 0.4337, 0.2666, 0.4461]], "relaxed_in": "r²SCAN+rVV10", "starting_structure": "a measured one from the Crystallography Open Database"}, "ground_state": {"method": "r²SCAN+rVV10", "program": "dft", "energy_above_hull_meV_per_atom": 275, "magnetic_order": "antiferromagnetic", "kind_of_order_is_decided_in_this_method": false}, "notes_on_the_results": {"notes": ["Every transition is moved up by 1.73 eV, which makes the least direct gap 3.65 eV, as in HSE06. That is also its band gap.", "The transition across r²SCAN+rVV10's least direct gap, at Γ, is forbidden or nearly so: its Kane energy 2|p|²/m is under 0.01 eV. No transition at that point up to 3.0 eV higher has a mean Kane energy of 1 eV.", "Direct absorption that is under 1 per μm, but can still matter in a thick piece, begins at the least direct gap of 3.65 eV.", "Some polarisation reaches 1 per μm at 3.97 eV, and at 4.38 eV all of them do, a spread of 0.42 eV. The first polarisation lies at 27° from c and the last at 26° from b, 86° apart. In between, the strongest absorption falls back to 0.05 per μm, at 4.04 eV.", "Up to 11 eV, the mean ε₂, smoothed by 0.1 eV, has peaks of 2.0 at 5.2 eV, 2.5 at 6.6 eV and 3.3 at 7.3 eV.", "The remaining notes are on the crystal's structure and ground state.", "Its volume ends 7% smaller than in the measured structure from which it began. The calculation leaves out thermal and zero-point expansion.", "The magnetic order is undecided, since the lowest states are too close to rank with confidence.", "The gap depends on the order: in r²SCAN+rVV10 and on the same k-points, another state, with a net moment of 1.0 μB per formula unit, has a gap that is 0.08 eV narrower."]}, "run_times": {"this_property": ["HSE06 single point with band energies (74 atoms, 12 k-points, bands at 6 k-points, spin-polarised): 2.6 min on 32 vCPUs (Intel Xeon).", "r²SCAN+rVV10 single point with independent-particle optics (74 atoms, 72 k-points, 36-point k-mesh for the optics, 314 bands, k·p interpolation between the k-points, spin-polarised): 8.8 min on 16 vCPUs (Intel Xeon).", "r²SCAN+rVV10 single point with independent-particle optics (74 atoms, 72 k-points, 1 k-point for the optics, 94 empty bands, spin-polarised): 7.5 min on 16 vCPUs (Intel Xeon).", "Together these used 5.8 vCPU-hours."]}}